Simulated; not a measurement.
{"formula": "Ca2CuO2Br2", "space_group": "I4/mmm", "property": "refractive index and optical absorption", "method": {"name": "r²SCAN+rVV10 by independent particles, moved to HSE06's gap, without excitons, local fields, phonons or spin–orbit coupling", "program": "dft", "known_error": "We have no test on magnets, and in our tests on 54 other crystals with direct gaps over 1.2 eV, it missed the refractive index measured below the gap by 3% on average."}, "notes": ["The onsets share the error of HSE06's gap. In our tests on nine magnetic oxides of copper, HSE06's gap was always wider than the measured one, by 1.4 eV on average.", "The remaining notes are on the crystal's structure and ground state.", "Without a U, the gap in r²SCAN+rVV10 of a compound with moments on an open d shell can be several times too narrow.", "r²SCAN+rVV10 can choose the wrong magnetic order, or give one to a crystal that really has none."], "caution": "Some of these results are doubtful; see the notes after them.", "structure": {"cell": {"a": 3.844, "c": 17.205}, "sites": [["Ca", "4e", 0, 0, 0.4102], ["Cu", "2a", 0, 0, 0], ["O", "4c", 0, 0.5, 0], ["Br", "4e", 0, 0, 0.1715]], "relaxed_in": "r²SCAN+rVV10", "starting_structure": "a measured one from the Crystallography Open Database"}, "values": {"refractive_index_at_long_wavelengths": 1.99, "electronic_permittivity": 3.97, "refractive_index_at_589_nm": 2.08, "refractive_index_at_589_nm_by_polarisation": {"across c": 2.17, "along c": 1.87}, "birefringence_at_long_wavelengths": 0.223, "birefringence_at_589_nm": 0.303, "abbe_number": 14, "onset_of_direct_absorption_at_1_per_μm_eV": 3.55, "onset_above_band_gap_eV": 0.53, "onset_of_direct_absorption_at_10_per_μm_eV": 3.65, "direct_absorption_at_589_nm_per_μm": 0, "efficiency_of_an_ideal_solar_cell_0.5_μm_thick_by_direct_absorption_percent": 0.9}, "ground_state": {"method": "r²SCAN+rVV10", "program": "dft", "energy_above_hull_meV_per_atom": 0, "magnetic_order": "antiferromagnetic"}, "notes_on_the_results": {"notes": ["Every transition is moved up by 2.35 eV, which makes the least direct gap 3.55 eV, as in HSE06. The band gap in HSE06 is 3.02 eV, and without phonons nothing is absorbed between the two.", "The transition across r²SCAN+rVV10's least direct gap is forbidden or nearly so: its Kane energy 2|p|²/m is under 0.01 eV. No transition at that point up to 3.0 eV higher has a mean Kane energy of 1 eV. But absorption is strong just above that gap, so the transition across the least direct gap doesn't describe the edge.", "Some polarisation reaches 1 per μm at 3.55 eV, and at 5.03 eV all of them do, a spread of 1.48 eV. By axis, it is first reached at 3.55 eV across c and 5.03 eV along c.", "Up to 11 eV, the mean ε₂, smoothed, has peaks of 7.1 at 3.8 eV, 2.1 at 4.6 eV, 0.57 at 6.1 eV and 6.8 at 10.2 eV.", "Sunlight (AM1.5G) offers 1.8 mA/cm² above the band gap of 3.02 eV, of which a film 500 nm thick on a mirror, with no reflection at its front, absorbs 0.4 by direct transitions. With only the radiative loss of a perfect absorber with that gap, a film's efficiency would be 0.9%. With so indirect a gap a real film also absorbs with a phonon's help, as silicon does, and could be far more efficient. That is as uncertain as the absorption near the edge.", "The shift exceeds the gap that it corrects, so the strength of the absorption near the edge is uncertain. Where that absorption is strong, the index is uncertain too, even at long wavelengths. In a magnet one shift for all transitions is crude, and those within an ion's own shell, which colour many such crystals, are missing. Local fields would lower the index and the absorption most for light polarised perpendicular to its layers. In our tests on four layered semiconductors, that index less the one within the layers was 0.2 to 0.6 too high, so a large birefringence may be half the real one, and a small one many times too small or of the wrong sign."]}, "run_times": {"this_property": ["HSE06 single point with band energies (14 atoms, 36 k-points, bands at 5 k-points, spin-polarised): 30 s on 16 vCPUs (AMD EPYC).", "r²SCAN+rVV10 single point with independent-particle optics, 2 runs (14 atoms, 200 k-points, spin-polarised): 29 s (1 k-point for the optics, 40 empty bands) and 5.4 min (71 empty bands) on 16 vCPUs (AMD EPYC).", "Together these used 1.7 vCPU-hours."]}}